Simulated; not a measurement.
{"formula": "Rb3BiSc2Se6", "space_group": "C2/m", "property": "spin–orbit splittings at the band edges", "method": {"name": "r²SCAN with spin–orbit coupling", "program": "dft", "known_error": "In our tests on 11 semiconductors with no atom heavier than tellurium, r²SCAN's split-off energies were typically 5% under the measured ones (in Carrier and Wei, arXiv:cond-mat/0403409), while its gaps are usually too narrow, and its spin splittings have had only one test against measurement (Sakano et al., arXiv:1205.3005)."}, "notes": ["The bands, and so the gap, were made self-consistent with spin–orbit coupling, with no atom moved.", "The crystal has an inversion, which with time reversal keeps every level twofold, so no band's spins are split.", "Coordinates of k are in the reciprocal axes of the conventional cell.", "The remaining notes are on the crystal's structure and ground state.", "Without spin–orbit coupling, the gap in r²SCAN+rVV10 of a compound of Pb, Bi or Po can be far wider than the real one, as it is in PbTe and Bi₂Te₃.", "With spin–orbit coupling a gap in r²SCAN+rVV10 is usually too narrow, so it needn't be nearer the real one than the gap without."], "structure": {"cell": {"a": 7.117, "b": 12.319, "c": 8.191, "beta": 106.84}, "sites": [["Rb", "2a", 0, 0, 0], ["Rb", "4g", 0, 0.3394, 0], ["Bi", "2d", 0, 0.5, 0.5], ["Sc", "4h", 0, 0.1673, 0.5], ["Se", "4i", 0.211, 0, 0.6906], ["Se", "8j", 0.2407, 0.3238, 0.6931]], "relaxed_in": "r²SCAN+rVV10", "starting_structure": "a calculated one from the Alexandria database"}, "values": {"r²SCAN_gap_without_the_coupling_eV": 2.33, "r²SCAN_gap_with_the_coupling_eV": 2.15, "valence_top_at": "near k = (0.21, 0.04, −0.11)", "conduction_bottom_at": "near k = (0.19, 0, −0.28)", "valence_spin_splitting_meV": 0, "valence_spin_splitting_coefficient_α_eV_Å": 0, "conduction_spin_splitting_meV": 0, "conduction_spin_splitting_coefficient_α_eV_Å": 0}, "ground_state": {"method": "r²SCAN+rVV10", "program": "dft", "energy_above_hull_meV_per_atom": 5, "magnetic_order": "none"}, "notes_on_the_results": {"notes": ["Without the coupling, neither edge is a threefold level that lies clear of the other bands, so no split-off energy is given."]}, "run_times": {"this_property": ["r²SCAN single point, 2 runs (12 atoms): 12 s (24 k-points) and 32 s (108 k-points) on 4 vCPUs (Intel Xeon).", "r²SCAN single point with band energies (12 atoms, 24 k-points, bands at 78 k-points): 13 s on 16 vCPUs (Intel Xeon).", "r²SCAN single point with band energies, 2 runs (12 atoms, 24 k-points): 23 s (bands at 34 k-points) and 28 s (bands at 41 k-points) on 4 vCPUs (Intel Xeon).", "r²SCAN+SOC single point with band energies (12 atoms, 24 k-points, with a search for the band edges over many further k-points): 23 s on 16 vCPUs (Intel Xeon).", "Together these used 16 vCPU-minutes."]}}